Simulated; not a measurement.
{"formula": "Cu2V2O7", "space_group": "Fdd2", "property": "a calculation that gave no result", "of": {"calculation": "a search for hops in a learned potential", "settings": {"ion": "O", "by": "interstitial"}}, "method": {"name": "a search for hops in a learned potential, for the crystal as relaxed in r²SCAN", "program": "UPET 0.3.1, and the DFT code"}, "notes": ["The remaining notes are on the crystal's structure and ground state.", "A real form can lie above another if it is made at high pressure or temperature. DFT can also misrank two forms, as r²SCAN puts rutile above anatase, and hcp Co above bcc.", "r²SCAN can choose the wrong magnetic order, or give one to a crystal that really has none."], "caution": "The crystal's structure or ground state is in some doubt; see the notes after the results.", "structure": {"cell": {"a": 8.594, "b": 20.524, "c": 6.371}, "sites": [["Cu", "16b", 0.1184, 0.0851, 0], ["V", "16b", 0.0958, 0.3002, 0.7309], ["O", "8a", 0, 0, 0.3985], ["O", "16b", 0.0562, 0.248, 0.2713], ["O", "16b", 0.0586, 0.3563, 0.5279], ["O", "16b", 0.0987, 0.0883, 0.7036]], "relaxed_in": "r²SCAN", "starting_structure": "a measured one from the Crystallography Open Database"}, "ground_state": {"method": "r²SCAN", "program": "dft", "energy_above_hull_meV_per_atom": 8, "magnetic_order": "antiferromagnetic"}, "notes_on_the_results": {"notes": ["No barrier is given for interstitial O, since the search in the learned potential failed to reach the saddle of a hop that may decide the barrier. So DFT had no sound path to calculate. The search ran in the learned potential PET-OMat, in a supercell of 66 atoms that repeats every 8.6 Å, with the crystal's lattice held. The interstitial and its saddles were then relaxed again in a cell of 264 atoms (16.4 Å), whose energies are given. The potential has no notion of charge. The interstitial can rest in several forms. Form A is at (0.09, 0.22, 0.41), with 1 V at 1.84 Å and 1 O at 1.45 Å. Form B, which is 0.02 eV higher, is at (0.13, 0.12, 0.64), with 1 V at 1.86 Å and 1 O at 1.47 Å. Form C, which is 0.09 eV higher, is at (0.12, 0.22, 0.21), with 1 V at 1.86 Å and 1 O at 1.45 Å. Form D, which is 0.04 eV higher, is at (0.07, 0.11, 0.28), with 1 Cu at 1.92 Å, 2 V at 2.04 to 2.31 Å and 1 O at 1.45 Å. Form E, which is 0.20 eV higher, is at (0.24, 0.19, 0.90), with 1 V at 1.88 Å and 1 O at 1.46 Å. Form F, which is 0.18 eV higher, is spread out, with 3 O atoms off their sites in place of 2, whose sites span 2.82 Å. Form G, which is 0.18 eV higher, is at (0.10, 0.13, 0.40), with 1 V at 1.91 Å and 1 O at 1.46 Å. Form H, which is 0.23 eV higher, is a pair of O atoms 2.62 Å apart that share one O3 site. Energies are counted from the interstitial's lowest form. The interstitial's lowest hops are one from form F to form H, of 1.07 Å, with its saddle at 0.24 eV; one from form D to form F, in which 4 atoms move together, by 1.97, 1.53, 1.07 and 1.05 Å, at 0.46 eV (0.62 in the smaller cell); one from form D to form H, of 1.20 Å, at 0.58 eV; one from form F to form H, in which 4 atoms move together, by 1.97, 1.88, 1.53 and 1.03 Å, at 0.73 eV; one from form G to form E, in which 2 atoms move, but not in step, by 2.30 and 1.14 Å, at 0.76 eV. Of 80 candidate hops, 7 were followed to a saddle. The search dropped 7 of the 80 beforehand, for lying over about 5 eV halfway or for sliding to another resting place. As the potential relaxes them, without DFT, the hops that it followed to a saddle cross the crystal along ⟨101⟩ at 0.58 eV, which is at best an upper limit. That figure doesn't count as a value. Halfway along, and roughly relaxed by the potential in the smaller cell, 2 hops whose saddles weren't reached lie at 0.32 eV and 0.33 eV. The search broke down there, so that is no result. One of their bands had its highest image at 22.76 eV when given up, which is no result either. Every barrier, place, length and energy here, but the perfect crystal's, comes from structures that the learned potential relaxed and DFT didn't. Fixed settings of the search for hops, unless a run says otherwise: BFGS relaxes the defect's forms to 0.015 eV/Å or for 150 steps, whichever comes first. Each hop is first relaxed halfway along, in up to 5 of the roomiest ways past the atoms in between. Only hops that may bear on a barrier, and a few more, get a band, by one of those ways. Another way gets one only if its middle lies below that band's top, so a lower way can be missed. A band starts with 5 to 9 images between its ends, and has springs of 1 eV/Å² and the improved tangent. FIRE moves it to 0.3 eV/Å or for 25 steps, and then, with its top image climbing and looser limits for the others, to 0.04 eV/Å or for 80 steps. A band that passes a resting place is split there. A top image that hasn't settled is then moved on its own, by BFGS. A hop is given up if its ends relax to other places, if over 0.12 eV/Å is left on its top image, or if an atom jumps over 2.2 Å between images. In a larger cell BFGS relaxes each form and saddle to 0.01 eV/Å or for 110 steps, with a saddle kept from moving along its unstable mode, or along its band if none is found. It counts as lost there if its fastest atom's distance to one of its 4 nearest neighbours changes by over 0.3 Å. Any band still running 120 minutes into the search is stopped, and so is any relaxation at 180 minutes. Fixed settings of the denser bands in PET-OMat: up to 12 hops that still have no saddle, and may decide the easiest path or the barrier that was asked for, get such bands from two starts, and keep the lower. Those have 7 to 35 images between their ends, whatever number the run has set, and springs of 5 eV/Å². FIRE moves them whole for up to 250 steps, and only then do their top images climb, by BFGS. They are given up 220 minutes into the search, and in this potential the search's other two limits on time are 180 minutes longer than usual. Within one search, any second potential only recalculates the energies, with no atom moved, and its figures aren't given here.", "The remaining notes are on the crystal's structure and ground state.", "The crystal lies 8 meV per atom above another structure of this formula, a measured one (COD 9009357) in space group C2/c.", "Without a U, the gap in r²SCAN of a compound with moments on an open d shell can be several times too narrow."]}, "run_times": {"this_calculation": ["The learned potential PET-OMat, relaxations and nudged elastic bands for an interstitial's hops, then single points of the smaller cell in MACE-MPA-0 (67 atoms, at least 7 paths, minima and saddles relaxed again with 265 atoms): 3.9 h on 16 vCPUs (AMD EPYC)."]}}